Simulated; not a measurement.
{"formula": "La3P2", "space_group": "P-3m1", "property": "relaxed structure and formation energy", "method": {"name": "r²SCAN+rVV10", "program": "dft", "known_error": "On layered crystals in our tests, it missed measured formation enthalpies by 0.08 eV per atom and volumes by 1.9% on average. Its competing phases and elements may have used any of our builds. Put on one zero, their energies agreed within 0.13 meV per atom in nine of ten, but about one magnetic run in fifty ended in another state."}, "notes": ["A learned potential took the relaxation's first steps, and DFT finished it. No distortion of lower symmetry was looked for, except any that an order of spins or orbitals brings, so the crystal may be unstable against one.", "The hull is built from a list of measured and predicted phases of these elements, in the same method. Most of those were relaxed by a learned potential and then loosely by DFT, which in a few left the potential's cell as it was.", "The states at the Fermi level are averaged over about 0.1 eV.", "A label such as La1 counts that element's sites, in the structure's order.", "The formation energy is relative to double hcp La and black P (measured enthalpies usually start from red P or else from white P, which lies higher).", "Our list of phases has no other structure of this formula, so none was compared.", "r²SCAN+rVV10 can give a metal moments that are too large, or that the real one lacks, and can choose the wrong order."], "values": {"formation_energy_eV_per_atom": -1.417, "energy_above_hull_meV_per_atom": 47, "cohesive_energy_eV_per_atom": 5.37, "band_gap_eV": 0.0, "states_at_fermi_level_per_eV_per_atom": 0.49, "unenhanced_sommerfeld_coefficient_mJ_per_K2_per_mol_of_atoms": 1.16, "density_g_per_cm3": 5.0, "volume_Å3_per_atom": 31.78, "magnetic_order": "ferromagnetic", "kind_of_order_is_decided_in_this_method": true, "net_moment_μB_per_formula_unit": 0.55, "dimensions_of_bonding": 2, "is_polar": false, "nearest_neighbours_Å": {"La–P": 2.91}, "neighbours": {"La1": "6 P at 3.02 Å [LaP₆ octahedron]", "La2": "3 P at 2.91 Å [LaP₃, with angles of 93°]", "P": "6 La (3 at 2.91 and 3 at 3.02 Å)"}, "lowest_mixture_of_other_formulas": [{"formula": "La6P5", "space_group": "C2/m", "share_of_atoms": 0.88, "formation_energy_eV_per_atom": -1.663, "structure_is_from": "Alexandria"}, {"formula": "La", "share_of_atoms": 0.12}], "energy_above_that_mixture_meV_per_atom": 47}, "structure": {"cell": {"a": 4.209, "c": 10.354}, "sites": [["La", "1a", 0, 0, 0], ["La", "2d", "1/3", "2/3", 0.3265], ["P", "2d", "1/3", "2/3", 0.8272]], "relaxed_in": "r²SCAN+rVV10", "before_relaxation": {"source": "a calculated one from the Open Quantum Materials Database", "space_group": "P-3m1", "cell": {"a": 4.22, "c": 10.41}, "sites": [["La", "1a", 0, 0, 0], ["La", "2d", "1/3", "2/3", 0.3201], ["P", "2d", "1/3", "2/3", 0.8289]]}}, "notes_on_the_results": {"notes": ["Through its 6 P, La1 shares edges with 12 La, and corners with 6 La (La–P–La 177°). Through its 3 P, La2 shares edges with 3 La, and corners with 9 La (La–P–La 93 to 177°).", "The strongest bonds, judged by their lengths, form layers, and the shortest contact between those is La–La at 4.34 Å.", "The relaxed crystal is itself among the listed phases, one from OQMD."]}, "run_times": {"relaxation_and_ground_state": ["The learned potential PET-MAD, first guess at the structure, which DFT may not use (5 atoms): 11 s on 4 vCPUs (AMD EPYC).", "r²SCAN+rVV10 single point, 7 runs (5 atoms): from 9 s (400 k-points, light settings) to 37 s (400 k-points, spin-polarised, light settings) on 4 vCPUs, summing to 2.1 min.", "r²SCAN+rVV10 single point, 5 runs (10 atoms, spin-polarised): from 10 s (200 k-points, light settings) to 29 s (288 k-points) on 16 vCPUs (AMD EPYC), summing to 87 s.", "r²SCAN+rVV10 relaxation, 6 runs: from 9 s (5 atoms, 576 k-points, 4 steps) to 32 s (5 atoms, 576 k-points, spin-polarised, 4 steps) on 16 vCPUs (AMD EPYC), summing to 2.0 min.", "r²SCAN+rVV10 single point with band energies (5 atoms, 576 k-points, bands at 192 k-points, spin-polarised): 35 s on 16 vCPUs (AMD EPYC).", "Together these used 73 vCPU-minutes."]}}